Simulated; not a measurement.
{"title": "SiH₂Cl₂(g) → SiHCl₂* + H*, at two neighbouring rebonded atoms at a step's foot (bare Si and bare Si) on otherwise H-covered Si(001)-2×1 with rebonded SB steps", "sort": "dissociative adsorption", "process": "epitaxy on Si from the vapour, or its doping, pretreatment or contamination", "equation": "SiH₂Cl₂(g) → SiHCl₂* + H*", "surface": "H-covered Si(001)-2×1 with rebonded SB steps: a strip of the top layer, three dimers long, that repeats every eight surface spacings. The steps cross its dimer rows, and the lower terrace's first atoms are bonded to their edges. Each dangling bond bears H, except at the reacting site. The site is two neighbouring rebonded atoms at a step's foot (Si and Si), which are bare. What it costs to uncover a site isn't counted. In the equation, * marks a group on the surface.", "molecules": ["dichlorosilane"], "series": [{"series": "dissociative adsorption, as the face changes (reaction: SiH₂Cl₂(g) → SiHCl₂* + H*; crystal: Si; cover of the other sites: H)", "what_changes": "the face", "here": "(001)-2×1 with rebonded SB steps, at two neighbouring rebonded atoms at a step's foot (bare Si and bare Si)"}, {"series": "dissociative adsorption, as the reaction changes (crystal: Si; face: (001)-2×1 with rebonded SB steps; cover of the other sites: H; at two neighbouring rebonded atoms at a step's foot (bare Si and bare Si))", "what_changes": "the reaction", "here": "SiH₂Cl₂(g) → SiHCl₂* + H*"}, {"series": "dissociative adsorption, as the cover of the other sites changes (reaction: SiH₂Cl₂(g) → SiHCl₂* + H*; crystal: Si; face: (001)-2×1 with rebonded SB steps; at two neighbouring rebonded atoms at a step's foot (bare Si and bare Si))", "what_changes": "the cover of the other sites", "here": "H"}, {"series": "dissociative adsorption, as the site changes (reaction: SiH₂Cl₂(g) → SiHCl₂* + H*; crystal: Si; face: (001)-2×1 with rebonded SB steps; cover of the other sites: H)", "what_changes": "the site", "here": "at two neighbouring rebonded atoms at a step's foot (bare Si and bare Si)"}, {"series": "dissociative adsorption, as the site's atoms change (reaction: SiH₂Cl₂(g) → SiHCl₂* + H*; crystal: Si; face: (001)-2×1 with rebonded SB steps; cover of the other sites: H; site: two neighbouring rebonded atoms at a step's foot)", "what_changes": "the site's atoms", "here": "at two neighbouring rebonded atoms at a step's foot (bare Si and bare Si)"}], "method": {"slab": "The slab has 7 atomic layers, and was built at the bulk's r²SCAN+rVV10 lattice constants. Its lowest two layers are held, as is the underside's ending of H. The top's reconstruction and cover were chosen, and weren't tested against others. For this record DFT relaxed all but the 128 held atoms of the slab's 294 (Si₂₀₄H₉₀), in a periodic cell of 15.37 by 30.75 Å at 90° (4.73 nm²) that is 25 Å high.", "dft": "Plane-wave PAW DFT in our DFT code, with a cutoff of 510 eV (around which the plane waves fade out), the single k-point (0.25, 0.25), Gaussian smearing of 0.02 eV and a dipole correction. Each gas is one molecule in a box, at the same cutoff. Structures were converged on r²SCAN+rVV10's own forces, to 0.03 eV/Å unless a doubt says otherwise, by our optimiser, in which a learned potential only chooses the next point. Each energy is then a single point with a search for lower electronic states, magnetic ones included. The values in HSE06-D3(BJ), rev-vdW-DF2 and RPBE are such single points on r²SCAN+rVV10's structures, and not those methods' own minima or saddles. RPBE has no dispersion term, so can put a state that dispersion binds, as it does a large adsorbed molecule, far too high.", "search": "Paths were searched with the potential PET-MAD (PET-MAD-S 1.6, learned from r²SCAN without spin), with D3(BJ) added. From 2 choices of reacting atoms it relaxed 102 poses with the bonds half made, tried to climb from 8 of them to saddles, and drove the bonds from 10 other starts, and found 9 paths, repeats included. 2 of the lowest paths were then tried in DFT. The record gives one that runs downhill from the gas if there is one, and otherwise the lowest, preferring those without side reactions. Each saddle has a negative curvature in DFT, and was followed down on both sides. A lower path, or another reaction altogether, may exist. Any barrier between the gas and the path's start wasn't searched for in DFT.", "zero_point_terms": "They are harmonic, from the vibrations of 12 atoms at and around the reacting bonds, with all the others held. Each is for r²SCAN+rVV10's own states, and needn't suit a method whose value is between others."}, "known_errors": ["This sort of step missed our check against measurements. Against 3 measured activation energies of hydrides' and HCl's sticking on Si(001) and Ge(001), with zero-point terms added and the lowest of our mechanisms for each, r²SCAN+rVV10 was off by 0.33 eV on average (98% of their mean size), and too low in each. On the same structures the error was 0.26 eV (77%) in HSE06-D3(BJ), 0.21 eV (62%) in rev-vdW-DF2, 0.19 eV (57%) in RPBE. An apparent activation energy of sticking is only a rough measure of the saddle's energy from the gas.", "In 94 random steps of this kind, a second search with two to four times the tries found a path more than 0.1 eV lower, or one with no barrier, in 6, where barriers averaged 1.0 eV. Six slower ones hadn't ended, and neither search can find a mechanism that wasn't among its routes.", "On our structures, mostly of non-metals, VASP's single points repeated 133 of r²SCAN+rVV10's barriers to 0.008 eV on average (1% of their mean size), and 159 reaction energies to 0.012 eV (1%). A finer k-mesh moved such values by under 0.01 eV on average (under 1%), and by 0.17 eV at most.", "Energies are electronic ones, extrapolated to no smearing, with no zero-point, thermal or entropy terms and no spin–orbit coupling. They hold for this slab and coverage, and the slab's size wasn't varied for this case."], "doubts": ["Some of these results are doubtful; see the notes after them."], "reacting_bonds": {"site_and_mechanism": "SiHCl₂ goes to a surface Si atom and H to the other", "bonds_to_form": ["Si295–Si23", "H298–Si24"], "bonds_to_break": ["Si295–H298"]}, "outcome": "One saddle was found on the path.", "values": [{"quantity": "barrier", "definition": "The energy of the saddle less that of the path's start.", "eV": {"r²SCAN+rVV10": 0.05, "HSE06-D3(BJ)": 0.02, "rev-vdW-DF2": -0.08, "RPBE": 0.0}, "agreement": "The slab's 3 methods with dispersion disagree on the sign, and span 0.13 eV.", "zero_point_term_to_add_eV": {"r²SCAN+rVV10": -0.04}}, {"quantity": "saddle's energy from the gas", "definition": "The energy of the saddle less that of the reactants apart. It's negative where the saddle lies below the gas's level.", "eV": {"r²SCAN+rVV10": -0.3, "HSE06-D3(BJ)": -0.5, "rev-vdW-DF2": -0.48, "RPBE": 0.17}, "agreement": "The slab's 3 methods with dispersion agree on the sign, and span 0.20 eV, or 67% of r²SCAN+rVV10's value. RPBE, without dispersion, has the opposite sign to r²SCAN+rVV10.", "zero_point_term_to_add_eV": {"r²SCAN+rVV10": -0.04}}, {"quantity": "reverse barrier", "definition": "The energy of the saddle less that of the path's end.", "eV": {"r²SCAN+rVV10": 2.37, "HSE06-D3(BJ)": 2.36, "rev-vdW-DF2": 2.17, "RPBE": 2.15}, "agreement": "The slab's 3 methods with dispersion span 0.20 eV, or 8% of r²SCAN+rVV10's value.", "zero_point_term_to_add_eV": {"r²SCAN+rVV10": -0.06}}, {"quantity": "largest rise", "definition": "Each method's own largest rise from one state to a later one, between the reactants and the products, among the states that it calculated. In r²SCAN+rVV10 it's from the path's start to the saddle.", "eV": {"r²SCAN+rVV10": 0.05, "HSE06-D3(BJ)": 0.02, "rev-vdW-DF2": 0.0, "RPBE": 0.17}, "agreement": "The slab's 3 methods with dispersion span 0.05 eV.", "zero_point_term_to_add_eV": {"r²SCAN+rVV10": -0.04}}, {"quantity": "adsorption energy", "definition": "The energy of the path's start less that of the reactants apart. It's negative where the gas binds, before it reacts. Only places near the reacting sites were searched.", "eV": {"r²SCAN+rVV10": -0.35, "HSE06-D3(BJ)": -0.51, "rev-vdW-DF2": -0.4, "RPBE": 0.16}, "agreement": "The slab's 3 methods with dispersion agree on the sign, and span 0.16 eV, or 46% of r²SCAN+rVV10's value. RPBE, without dispersion, has the opposite sign to r²SCAN+rVV10.", "zero_point_term_to_add_eV": {"r²SCAN+rVV10": 0.0}}, {"quantity": "reaction energy", "definition": "The energy of the path's end less that of the reactants apart. It's negative where the step releases energy. The product is the minimum in which this path ends, and may not be the lowest.", "eV": {"r²SCAN+rVV10": -2.66, "HSE06-D3(BJ)": -2.85, "rev-vdW-DF2": -2.66, "RPBE": -1.99}, "agreement": "The slab's 3 methods with dispersion agree on the sign, and span 0.19 eV, or 7% of r²SCAN+rVV10's value. RPBE, without dispersion, has the same sign as r²SCAN+rVV10.", "zero_point_term_to_add_eV": {"r²SCAN+rVV10": 0.02}}], "rate_constants": {"about": "log₁₀ of rates in s⁻¹ over one saddle at one site, by harmonic transition-state theory. Each takes its method's energies, and r²SCAN+rVV10's quantum vibrations of the atoms that the zero-point terms cover, with those under 50 cm⁻¹ raised to that. The spread is that of the methods with dispersion. It isn't the whole error, since tunnelling, other paths, anharmonic motion and the other atoms' entropy are left out. None is given where a barrier is too low for the theory, or from a molecule that the method binds by under 3kT. They haven't been checked against measurements, and aren't rates of growth or etching.", "tables": [{"of": "From the gas over the saddle. It's for a free site and an ideal gas at 1 Torr, and holds while adsorbed molecules mostly desorb again. None is given where they would mostly fill the site.", "rates": [{"celsius": 400, "log10_per_second": {"r²SCAN+rVV10": 3.8, "HSE06-D3(BJ)": null, "rev-vdW-DF2": null, "RPBE": 0.3}}, {"celsius": 600, "log10_per_second": {"r²SCAN+rVV10": 3.4, "HSE06-D3(BJ)": 4.6, "rev-vdW-DF2": 4.5, "RPBE": 0.7}, "spread_in_decades": 1.2}, {"celsius": 800, "log10_per_second": {"r²SCAN+rVV10": 3.3, "HSE06-D3(BJ)": 4.2, "rev-vdW-DF2": 4.1, "RPBE": 1.1}, "spread_in_decades": 0.9}, {"celsius": 1000, "log10_per_second": {"r²SCAN+rVV10": 3.2, "HSE06-D3(BJ)": 3.9, "rev-vdW-DF2": 3.9, "RPBE": 1.3}, "spread_in_decades": 0.7}]}, {"of": "Backwards from the path's end over the saddle.", "rates": [{"celsius": 400, "log10_per_second": {"r²SCAN+rVV10": -4.0, "HSE06-D3(BJ)": -3.9, "rev-vdW-DF2": -2.5, "RPBE": -2.4}, "spread_in_decades": 1.5}, {"celsius": 600, "log10_per_second": {"r²SCAN+rVV10": 0.1, "HSE06-D3(BJ)": 0.1, "rev-vdW-DF2": 1.2, "RPBE": 1.3}, "spread_in_decades": 1.1}, {"celsius": 800, "log10_per_second": {"r²SCAN+rVV10": 2.6, "HSE06-D3(BJ)": 2.6, "rev-vdW-DF2": 3.5, "RPBE": 3.6}, "spread_in_decades": 0.9}, {"celsius": 1000, "log10_per_second": {"r²SCAN+rVV10": 4.3, "HSE06-D3(BJ)": 4.4, "rev-vdW-DF2": 5.1, "RPBE": 5.2}, "spread_in_decades": 0.8}]}]}, "notes": ["In the potential, 7 of the 9 paths that were found reached the product with no saddle."], "states": {"about": "All of these are r²SCAN+rVV10's, unless a key names another method. An atom's number is its place in the cell, and a bonded neighbour is any atom within about 1.3 times the sum of the covalent radii, which at a saddle can be a mere contact. Energies count from the surface before the step, with any arriving gas far away. An imaginary wavenumber is from DFT's curvature along a direction that the optimiser's model gave, so its size is a lower limit. Stiff vibrations are the harmonic ones above 1300 cm⁻¹, of the atoms around the reacting bonds alone. Bader's charges are left out where their basins were doubtful, and on a slab with covalent bonds between like atoms, where their signs can mislead. Löwdin's are on another scale, and are too positive by the electrons that their orbitals miss, as their mean shows. Atoms' moments are Hirshfeld's. A slab's gap and edges are those of the whole thin slab at its k-points, surface states and underside included, so they aren't the material's own. Those points omit Γ, so they can overstate even the slab's gap, and serve only to compare states. Where a molecule has no bound empty level, its LUMO is a state of its box. The dipole is the whole cell's, and is positive where its positive end is on top.", "in_order": [{"state": "the surface before the step", "is": "a minimum", "bonded_neighbours_Å": {"Si23": "Si55 2.37, Si54 2.38, Si27 2.50", "Si24": "Si55 2.37, Si56 2.38, Si28 2.50"}, "loewdin_charges_e": {"Si23": 0.04, "Si24": 0.04, "mean of all atoms": 0.04}, "moments_muB": {"cell": 0.0, "Si24": -0.59, "Si23": 0.59}, "gap_eV": {"r²SCAN+rVV10": 1.2, "HSE06-D3(BJ)": 1.56}, "band_edges_from_the_vacuum_eV": {"r²SCAN+rVV10": {"highest_filled": -5.09, "lowest_empty": -3.89}, "HSE06-D3(BJ)": {"highest_filled": -5.27, "lowest_empty": -3.71}}, "dipole_e_Å": 0.45}, {"state": "the arriving gas", "is": "a molecule of SiH₂Cl₂", "lengths_Å": {"Si295–H298": 1.47}, "stiff_vibrations_per_cm": [2268, 2280], "bonded_neighbours_Å": {"Si295": "H298 1.47, H299 1.47, Cl296 2.04, Cl297 2.04", "H298": "Si295 1.47"}, "loewdin_charges_e": {"Si295": 0.97, "H298": -0.08, "mean of all atoms": 0.07}, "homo_lumo_gap_eV": {"r²SCAN+rVV10": 7.38, "HSE06-D3(BJ)": 8.03}}, {"state": "the path's start", "is": "a minimum", "energy_eV": -0.35, "lengths_Å": {"Si295–Si23": 3.56, "H298–Si24": 2.79, "Si295–H298": 1.48}, "stiff_vibrations_per_cm": [2216, 2273], "bonded_neighbours_Å": {"Si23": "Si55 2.37, Si54 2.38, Si27 2.51", "Si24": "Si55 2.37, Si56 2.38, Si28 2.50", "Si295": "H299 1.47, H298 1.48, Cl297 2.04, Cl296 2.05", "H298": "Si295 1.48"}, "loewdin_charges_e": {"Si23": 0.02, "Si24": 0.03, "Si295": 0.93, "H298": -0.1, "mean of all atoms": 0.04}, "moments_muB": {"cell": 0.0, "Si24": -0.52, "Si23": 0.5}, "gap_eV": {"r²SCAN+rVV10": 1.16, "HSE06-D3(BJ)": 1.47}, "dipole_e_Å": 0.38}, {"state": "the saddle", "is": "a saddle", "energy_eV": -0.3, "lengths_Å": {"Si295–Si23": 3.06, "H298–Si24": 2.21, "Si295–H298": 1.52}, "angles_deg": {"H298–Si295–Si23": 61, "Si295–H298–Si24": 147}, "imaginary_wavenumber_per_cm": 201, "stiff_vibrations_per_cm": [1886, 2251], "bonded_neighbours_Å": {"Si23": "Si55 2.37, Si54 2.41, Si27 2.51", "Si24": "Si55 2.36, Si56 2.40, Si28 2.50", "Si295": "H299 1.47, H298 1.52, Cl296 2.05, Cl297 2.07", "H298": "Si295 1.52"}, "loewdin_charges_e": {"Si23": 0.0, "Si24": 0.07, "Si295": 0.88, "H298": -0.1, "mean of all atoms": 0.04}, "moments_muB": {"cell": 0.0, "Si24": -0.34, "Si23": 0.31}, "gap_eV": {"r²SCAN+rVV10": 1.01, "HSE06-D3(BJ)": 1.27}, "dipole_e_Å": 0.23}, {"state": "the path's end", "is": "a minimum", "energy_eV": -2.66, "lengths_Å": {"Si295–Si23": 2.33, "H298–Si24": 1.49, "Si295–H298": 3.69}, "stiff_vibrations_per_cm": [2175, 2225], "bonded_neighbours_Å": {"Si23": "Si295 2.33, Si55 2.39, Si54 2.40, Si27 2.50", "Si24": "H298 1.49, Si55 2.39, Si56 2.39, Si28 2.50", "Si295": "H299 1.48, Cl296 2.06, Cl297 2.07, Si23 2.33", "H298": "Si24 1.49"}, "loewdin_charges_e": {"Si23": 0.0, "Si24": 0.17, "Si295": 0.8, "H298": -0.04, "mean of all atoms": 0.04}, "gap_eV": {"r²SCAN+rVV10": 1.43, "HSE06-D3(BJ)": 1.86}, "dipole_e_Å": 0.33}]}, "structures": {"about": "Positions in Å of the reacting groups and the atoms that hold them, with the vacuum along +z. The slab is periodic in its plane, so two bonded atoms may be printed a cell apart. The minima and saddles are r²SCAN+rVV10's.", "the path's start": "Si23 7.70 10.65 13.69; Si24 11.52 10.66 13.68; Si27 7.75 13.15 13.56; Si28 11.47 13.16 13.55; Si54 5.76 9.87 12.55; Si55 9.61 9.83 12.54; Si56 13.46 9.87 12.55; Si295 9.36 9.77 16.71; Cl296 9.59 7.96 15.77; Cl297 10.70 9.88 18.25; H298 9.68 10.85 15.76; H299 8.00 9.84 17.27", "the saddle": "Si23 7.75 10.65 13.74; Si24 11.47 10.67 13.65; Si27 7.75 13.15 13.56; Si28 11.47 13.17 13.54; Si54 5.78 9.87 12.58; Si55 9.60 9.82 12.49; Si56 13.46 9.86 12.57; Si295 9.21 9.91 16.32; Cl296 9.15 7.95 15.72; Cl297 10.57 10.03 17.88; H298 9.96 10.69 15.26; H299 7.94 10.31 16.93", "the path's end": "Si23 7.71 10.67 13.70; Si24 11.52 10.63 13.74; Si27 7.75 13.16 13.54; Si28 11.47 13.13 13.57; Si54 5.76 9.87 12.56; Si55 9.62 9.85 12.52; Si56 13.45 9.88 12.55; Si295 7.91 10.01 15.92; Cl296 8.83 8.17 16.02; Cl297 9.10 11.40 16.89; H298 11.52 10.13 15.15; H299 6.66 9.90 16.70"}, "notes_on_the_results": {"doubts": ["One of the potential's lowest adsorbed complexes reacted as DFT relaxed it, by this step or another, so there may be a way with no barrier, or a deeper well before the saddle."]}, "run_times": ["relaxations with the learned potential PET-MAD and D3(BJ) (294 atoms): 71 s on 8 vCPUs (AMD EPYC).", "r²SCAN+rVV10 relaxation in our DFT code, with the learned potential PET-MAD choosing the steps, 7 runs (294 to 299 atoms): 147 to 1,945 s each on 16 vCPUs (AMD EPYC, Intel Xeon).", "a run of our DFT code that needed more memory, 15 runs (294 to 299 atoms): 119 to 598 s each on 16 vCPUs (AMD EPYC, Intel Xeon).", "r²SCAN+rVV10 single point in our DFT code, with a search for lower electronic states, 11 runs (294 to 299 atoms): 191 to 699 s each on 32 vCPUs (AMD EPYC).", "search for the step's paths with the learned potential PET-MAD and D3(BJ) (299 atoms): 3,064 s on 16 vCPUs (AMD EPYC).", "r²SCAN+rVV10 relaxation of a molecule in our DFT code, with the learned potential PET-MAD choosing the steps (5 atoms): 17 s on 8 vCPUs (AMD EPYC).", "r²SCAN+rVV10 single point of a molecule in our DFT code, with a search for lower electronic states (5 atoms): 21 s on 8 vCPUs (AMD EPYC).", "r²SCAN+rVV10 search for saddles and their ends in our DFT code, with the learned potential PET-MAD choosing the steps (299 atoms): 2,790 s on 32 vCPUs (AMD EPYC).", "r²SCAN+rVV10 relaxation in our DFT code, with the learned potential PET-MAD choosing the steps (299 atoms): 689 s on 32 vCPUs (AMD EPYC).", "rev-vdW-DF2 single point of a molecule in our DFT code, with a search for lower electronic states (5 atoms): 11 s on 8 vCPUs (AMD EPYC).", "RPBE single point of a molecule in our DFT code, with a search for lower electronic states (5 atoms): 7 s on 8 vCPUs (AMD EPYC).", "HSE06-D3(BJ) single point of a molecule in our DFT code, with a search for lower electronic states (5 atoms): 16 s on 8 vCPUs (AMD EPYC).", "rev-vdW-DF2 single point in our DFT code, with a search for lower electronic states (294 atoms): 193 s on 32 vCPUs (AMD EPYC).", "RPBE single point in our DFT code, with a search for lower electronic states (294 atoms): 296 s on 16 vCPUs (AMD EPYC).", "HSE06-D3(BJ) single point in our DFT code, with a search for lower electronic states (294 atoms): 47 s on one H200.", "rev-vdW-DF2 single points on 3 structures in our DFT code, with a search for lower electronic states (299 atoms): 752 s on 32 vCPUs (AMD EPYC).", "RPBE single points on 3 structures in our DFT code, with a search for lower electronic states (299 atoms): 1,767 s on 16 vCPUs (Intel Xeon).", "HSE06-D3(BJ) single points on 3 structures in our DFT code, with a search for lower electronic states (299 atoms): 138 s on one H200.", "r²SCAN+rVV10 force constants by finite differences in our DFT code, 4 runs (294 to 299 atoms): 3,678 to 13,534 s each on 16 vCPUs (AMD EPYC, Intel Xeon).", "r²SCAN+rVV10 force constants by finite differences in our DFT code (5 atoms): 58 s on 8 vCPUs (AMD EPYC)."]}